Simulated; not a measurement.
{"step": "CH2CHCHC* → CHCHCHC* + H*", "face": "Al₃Sc(111)", "about": "Part of a network of reactions for the thermal atomic layer deposition of Al3Sc on itself. The slab was cut from the crystal at rev-vdW-DF2's lattice (a = 4.094 Å), and is 7.3 Å thick, with its lowest 50% of atoms held and Al and Sc outermost. In rev-vdW-DF2 it had the lowest surface energy of 9 endings of 5 low-index faces that aren't polar, each in its smallest cell, at chemical potentials midway between those of the film's equilibria with its two neighbouring solids. In rev-vdW-DF2's tests of this slab with Cl, CO and an adatom, a finer k-mesh than the energies' moved an energy of adsorption by up to 0.03 eV (2.3%), a wider cell (where the site was the same) by 0.04 eV (2.8%), and more held layers by 0.11 eV (7.6%), where the percentages are of those energies' mean size.", "method": "Plane-wave PAW DFT in our DFT code. rev-vdW-DF2 made the structures and vibrations, from starts that learned potentials proposed, and r²SCAN+rVV10, optB88-vdW and RPBE are single points on those structures. optB88-vdW is close kin to rev-vdW-DF2, so their agreement shows little, and RPBE has no dispersion, so it binds large fragments too weakly. A star marks what is adsorbed. Each fragment is alone in its cell on a clean face, where a film that grows is crowded and rough. Energies are electronic, with no zero-point energy unless they say so. The slab is Al48Sc16, with its lowest 32 atoms held, in a cell of 1.16 nm² by 25 Å, with a dipole correction. Its k-mesh is 2×2 shifted for structures and 3×3 shifted for energies, which are extrapolated from a Gaussian smearing of 0.2 eV. Each energy had a search for lower electronic states. rev-vdW-DF2's also tested for a magnet, and the other methods have spin only where it found one. Wavenumbers are with the slab held still, so by the reduced mass the stretch of a bond to one of its atoms is too low, by up to about half where that atom is much the lighter. Reactants and products are each at their lowest found, and apart, from runs that aren't among those timed here. Atoms count as bonded within 1.22 times the sum of their covalent radii plus 0.1 Å, and hollows of different stacking aren't told apart.", "search": "The learned potential PET-MAD began 18 scans and 40 guesses with the bonds half made, and refined the lowest, which it also tried at 24 other places. Another learned potential climbed from 32 copies of the lowest tops. DFT tried 4 of the lowest paths, and a lower one may exist. Moves between sites and conformers are taken to be faster than the step. One calculator jumped between all these structures, which is the likely cause of any warning on its trajectory's energy.", "known_errors": ["Against 15 barriers of small molecules on Ru, Rh, Ir and NiAl, derived from measurements (three are those of functionals that match molecular beams, one of them RPBE), the mean absolute error was 0.41 eV (46% of the mean size) in rev-vdW-DF2, 0.50 (55%) in r²SCAN+rVV10, 0.35 (39%) in optB88-vdW and 0.16 (18%) in RPBE. On average rev-vdW-DF2 put the 7 from the gas 0.56 eV (77%) too low, the 5 splittings on the surface 0.29 eV (31%) too low and the 3 recombinations 0.28 eV (22%) too high. In rev-vdW-DF2, 29 differences between them of over 0.2 eV (0.87 on average) were 58% off, and 86% had the right sign. So rev-vdW-DF2 missed our pass mark (0.2 eV and 25%, with differences under 50% off and 85% right in sign). RPBE met it. Trends between faces are barely tested. No measured case had a halogen, a precursor or a large ligand, or was on Mo or a silicide.", "A random 162 steps were searched again on PET-MAD alone, about three times as hard and from another seed. In rev-vdW-DF2 its top was over 0.1 eV lower (about 14% of a typical barrier) in 24, and that much higher in 11. Only 10 of the lower ones were converged saddles that lead to the products, and those were at most 0.5 eV lower.", "As a test of the program alone, VASP made r²SCAN+rVV10 single points on the same structures for 1099 steps of smaller fragments without spin. Its barriers differed from our DFT code's by a mean 0.004 eV (0.6% of their mean size), and by at most 0.03."], "outcome": "The top is a saddle that was converged on DFT's forces, with a negative curvature along its mode. DFT relaxations from its two sides gave the structures before and after it. Those could stop at 0.05 eV/Å, so either may be a shelf and no true minimum.", "top_above_the_reactants_eV": {"rev-vdW-DF2": 0.88, "r²SCAN+rVV10": 0.88, "optB88-vdW": 0.86, "RPBE": 0.92, "range": "0.06 eV, 7% of their mean size (0.02 eV without RPBE)"}, "reaction_energy_eV": {"rev-vdW-DF2": -0.3, "r²SCAN+rVV10": -0.37, "optB88-vdW": -0.33, "RPBE": -0.21, "range": "0.16 eV, 53% of their mean size (0.07 eV without RPBE)", "signs": "agree"}, "rates": {"about": "By transition-state theory, at kT/h over the highest in free energy of the top and the two sides, with no tunnelling, diffusion or count of equivalent paths. Where two fragments meet, a constant is per site, and is to be multiplied by both coverages. The adsorbate's atoms vibrate harmonically on a rigid slab, with imaginary modes and those under 50 cm⁻¹ raised to that, which understates the entropy of what is loosely bound.", "°C": [200, 300, 400], "forward": {"rev-vdW-DF2_zero_point_change_to_the_top_eV": -0.14, "rev-vdW-DF2_prefactor_over_the_top_at_300_°C_per_s": "7.3e+12", "log10_rate_constant_per_s": {"rev-vdW-DF2": [5.0, 6.4, 7.4], "r²SCAN+rVV10": [5.0, 6.4, 7.4], "optB88-vdW": [5.2, 6.6, 7.5], "RPBE": [4.6, 6.1, 7.1], "range": [0.6, 0.5, 0.4], "range_without_RPBE": [0.2, 0.2, 0.1]}}, "backward": {"rev-vdW-DF2_zero_point_change_to_the_top_eV": 0.0, "rev-vdW-DF2_prefactor_over_the_top_at_300_°C_per_s": "1.4e+13", "log10_rate_constant_per_s": {"rev-vdW-DF2": [0.5, 2.7, 4.3], "r²SCAN+rVV10": [-0.3, 2.1, 3.8], "optB88-vdW": [0.4, 2.7, 4.3], "RPBE": [1.1, 3.3, 4.8], "range": [1.4, 1.2, 1.0], "range_without_RPBE": [0.8, 0.6, 0.5]}}}, "in_rev-vdW-DF2": {"apart": {"CH2CHCHC*": "C to 2 Al and 1 Sc; C to 1 Sc (×2); C to 1 Al and 1 Sc", "CHCHCHC*": "C to 2 Al and 1 Sc (×2); C to 1 Sc (×2)", "H*": "H to 2 Al and 1 Sc"}, "along_the_path": {"before": {"eV_against_the_top_on_the_structures_mesh": -0.9, "parting_C6–H8_Å": 1.1, "bonded": "C to 2 Al and 1 Sc; C to 1 Sc (×2); C to 1 Al and 1 Sc"}, "top": {"eV_against_the_top_on_the_structures_mesh": 0.0, "parting_C6–H8_Å": 1.61, "bonded": "C to 2 Al and 1 Sc; C to 1 Sc (×2); C to 1 Al and 1 Sc; H to 1 Al and 1 Sc"}, "after": {"eV_against_the_top_on_the_structures_mesh": -1.07, "parting_C6–H8_Å": 3.39, "bonded": "C to 2 Al and 1 Sc (×2); C to 1 Sc (×2); H to 2 Al and 1 Sc"}}, "at_the_top": {"bonds_to_the_slab_Å": {"C1–Al(s)": [1.97, 2.0], "C1–Sc(s)": [2.24], "C2–Sc(s)": [2.53], "C4–Sc(s)": [2.64], "C6–Al(s)": [2.09], "C6–Sc(s)": [2.38], "H8–Al(s)": [1.75], "H8–Sc(s)": [1.98]}, "own_bonds_Å": {"C1–C2": 1.4, "C2–H3": 1.1, "C2–C4": 1.42, "C4–H5": 1.1, "C4–C6": 1.42, "C6–H7": 1.1}, "bader_charge_e": -2.9, "bader_charges_e": {"C1": -1.56, "C2": -0.08, "H3": 0.02, "C4": -0.07, "H5": 0.02, "C6": -0.73, "H7": 0.03, "H8": -0.54}, "work_function_eV": {"clean": 4.43, "with_it": 4.14}, "d_band_centre_of_the_bonded_atoms_when_clean_eV": 1.95, "largest_move_of_a_slab_atom_Å": 0.35, "wavenumbers_cm-1": "754i 144 193 254 309 361 390 458 516 749 757 833 915 1005 1081 1154 1220 1228 1305 1422 1436 2964 2972 3023", "structure_Å": "C1 0.00 0.00 1.13; C2 0.63 -0.37 2.31; H3 0.92 0.40 3.04; C4 1.06 -1.68 2.64; H5 1.57 -1.80 3.60; C6 1.09 -2.78 1.74; H7 1.45 -3.70 2.21; H8 2.54 -2.63 1.05; Sc(s) 1.66 -1.12 0.12; Al(s) -1.33 -0.95 -0.03; Al(s) 0.19 1.63 0.04; Al(s) 0.10 -3.55 0.07; Al(s) 3.32 -3.55 -0.22"}}, "run_times": ["a search for a fragment's poses with the learned potential PET-MAD (72 atoms): 438 s on 16 vCPUs (AMD EPYC).", "a search for a step's saddles with the learned potential PET-MAD (72 atoms): 486 s on 16 vCPUs (AMD EPYC).", "rev-vdW-DF2 search for a saddle and its ends in our DFT code, with the learned potential PET-MAD choosing the steps, 2 runs (72 atoms): 315 to 916 s each on 16 vCPUs (AMD EPYC, Intel Xeon).", "rev-vdW-DF2 relaxation of a slab in our DFT code (64 atoms): 17 s on 16 vCPUs (AMD EPYC).", "rev-vdW-DF2 single point on a slab in our DFT code, with a search for lower electronic states, 3 runs (64 to 72 atoms): 14 to 208 s each on 16 vCPUs (AMD EPYC).", "r²SCAN+rVV10 single point on a slab in our DFT code, with a search for lower electronic states, 2 runs (64 to 72 atoms): 59 to 88 s each on 16 vCPUs (AMD EPYC).", "optB88-vdW single point on a slab in our DFT code, with a search for lower electronic states, 2 runs (64 to 72 atoms): 23 to 34 s each on 16 vCPUs (AMD EPYC).", "RPBE single point on a slab in our DFT code, with a search for lower electronic states, 2 runs (64 to 72 atoms): 12 to 25 s each on 16 vCPUs (AMD EPYC).", "searches for saddles and their ends with a learned potential, and not DFT (72 atoms): 5 s on one shared H100.", "rev-vdW-DF2 force constants of an adsorbate by finite differences in our DFT code, 2 runs (72 atoms): 187 to 292 s each on 16 vCPUs (AMD EPYC)."]}